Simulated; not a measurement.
{"formula": "Sc3Rh2In4", "space_group": "P-6", "property": "optical response and colour of a metal", "method": {"name": "r²SCAN", "program": "dft", "known_error": "In our tests on 21 metals, its reflectance near 633 nm missed the measured one by 4 percentage points in the median, but by 19 to 28 in copper, TiN and AuAl₂, and in an earlier test by 38 in VN."}, "notes": ["The spectrum is that of independent particles, without local fields or spin–orbit coupling. The free electrons' damping isn't calculated, but taken as 0.1 eV. The transitions between bands are smeared by 0.1 eV, and their lifetimes, which would smooth peaks and dips, are left out.", "A reflectance is a flat surface's at normal incidence, and the colour is that of its mirror reflection in daylight. They and ε are means over polarisations. The film is free-standing and has that mean ε, and the sunlight is AM1.5G. The sphere is far smaller than the wavelength, and a value for a range is a mean over photon energy. The dip is the lowest clear local minimum from 390 to 750 nm, and its place is only rough.", "The lowest plasmon is taken as the first energy at which ε₁ rises through zero with an ε₂ under 2, or under 5 if that zero is sharp. The strongest peak of energy loss can lie far higher. Over 8 eV ε₁ often grazes zero, so the plasmon can be many eV wide, and another zero could have counted. Its energy hasn't been tested against measurement."], "values": {"unscreened_plasma_energy_of_free_electrons_eV": 2.59, "least_unscreened_plasma_energy_over_polarisations_eV": 1.95, "polarisation_of_plasmon_and_onset": "along c", "lowest_plasmon_eV": 12.77, "interband_onset_eV": null, "reflectance_percent": {"450 nm": 49, "550 nm": 51, "633 nm": 51, "650 nm": 52}, "permittivity_at_633_nm": {"ε1": 4.5, "ε2": 21}, "dip_in_reflectance": {"wavelength_nm": 400, "reflectance_percent": 47}, "interband_ε2": {"0.5 eV": 63, "0.75 eV": 25, "1 eV": 22, "1.25 eV": 25, "1.5 eV": 23, "2 eV": 20, "3 eV": 15, "5 eV": 8.5}, "colour_CIELAB": {"L*": 77, "a*": 0, "b*": 2, "C*": 2}, "sunlight_absorbed_by_an_opaque_piece_percent": 47, "daylight_through_a_10_nm_film_percent": 23, "width_of_hyperbolic_range_eV": 0.0, "absorption_of_a_small_sphere_in_water_um2_per_um3": {"400 to 700 nm": 13, "700 to 1350 nm": 4.6}, "mean_interband_ε2_from_800_to_2500_nm": 27}, "structure": {"cell": {"a": 7.804, "c": 3.411}, "sites": [["Sc", "3j", 0.0409, 0.4089, 0], ["Rh", "1a", 0, 0, 0], ["Rh", "1d", "1/3", "2/3", 0.5], ["In", "1f", "2/3", "1/3", 0.5], ["In", "3k", 0.2718, 0.2685, 0.5]], "relaxed_in": "r²SCAN", "starting_structure": "a guess, made by putting other elements into another crystal's structure, and relaxing or resizing it with learned potentials"}, "ground_state": {"method": "r²SCAN", "program": "dft", "energy_above_hull_meV_per_atom": 0, "magnetic_order": "none"}, "notes_on_the_results": {"notes": ["The free electrons' plasma energy is 2.59 eV (2.0 across c and 3.5 along c). The plasmon is given for light polarised along c, where the crystal conducts best. That polarisation's ε₁ first rises through zero at 1.34 eV, but with an ε₂ of 20 that is too damped to count as a plasmon. The lowest zero that is sharp, or has little loss, is the plasmon at 12.77 eV.", "For light polarised along c, the ε₂ of the transitions between bands is already over 1 at 0.3 eV, the lowest energy that is looked at, so no onset is given. A clear window, in which it stays under 1 just above the plasmon, is looked for only where the plasmon lies under 5 eV.", "At 633 nm, depending on the polarisation, it reflects 52% across c and 50% along c, a contrast of 2 points.", "The absorption of a small sphere of it in water has no strong, clear peak between 0.5 and 5 eV, but rises to 64 μm² per μm³ by 5 eV. The sphere's plasmon needs ε₁ near −3.5 and a small ε₂.", "From 0.62 eV to 1.34 eV, ε₁ is negative for one polarisation and positive for another, and that is the widest of several such stretches. But to count as hyperbolic it has to be larger in size than ε₂ in both, and no such range is 0.05 eV wide. Within that stretch it comes nearest at 0.77 eV, where ε is 13 + 19i across c and −26 + 40i along c."]}, "run_times": {"this_property": ["r²SCAN single point with independent-particle optics (9 atoms, 468 k-points, 138 bands, k·p interpolation between the k-points): 1.8 min on 4 vCPUs (AMD EPYC)."]}}